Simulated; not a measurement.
{"formula": "Ba3Ga2O6", "space_group": "I4/mmm", "property": "phonon spectrum", "method": {"name": "harmonic phonons by finite displacements in r²SCAN", "program": "Our DFT code for the forces and phonopy 4.13 for the interpolation, with our own scripts for the force constants and sums", "known_error": "In our tests of r²SCAN, 11 of 136 crystals with a measured structure had an imaginary mode, and in 7 crystals whose lowest mode was at 20i to 73i cm⁻¹, VASP's lay within 9 cm⁻¹ of it."}, "notes": ["The force constants are from frozen waves at 4 distinct wavevectors, on a superlattice that is at least 7 Å across.", "The LO–TO splitting is from Born charges and ε∞ found by perturbation theory in our DFT code with r²SCAN.", "The optical frequencies at Γ are without the shift of the longitudinal modes.", "The zone's boundary is listed only where a wave doubles the cell.", "The dispersion's lines are in the reciprocal axes of the conventional cell, and run from Γ up to the wave that doubles the primitive cell. A point with * is interpolated, which is least sure for the lowest branches, and can make a real mode imaginary. At ζ = 0 the longitudinal modes have their shift for that direction. On a superlattice under 10 Å across, a low mode with * can be off by half or more, as one was in our test of HfVGe.", "A negative frequency is an imaginary one.", "Wavevectors q are in the reciprocal axes of the conventional cell.", "The remaining notes are on the crystal's structure and ground state.", "The gap in r²SCAN is typically 20 to 30% too narrow, by our tests."], "caution": "Some of these results are doubtful; see the notes after them.", "values": {"has_imaginary_modes": true, "most_imaginary_frequency_cm-1": -223, "most_imaginary_at": "q = (1/2, 1/2, 0)", "highest_frequency_cm-1": 636, "optical_frequencies_at_gamma_cm-1": [66, 66, 91, 91, 125, 149, 154, 154, 159, 159, 169, 177, 225, 225, 227, 229, 229, 262, 268, 268, 279, 279, 366, 446, 449, 449, 452, 452, 587, 599], "highest_longitudinal_frequency_at_gamma_cm-1": 636, "frequencies_at_zone_boundary_cm-1": {"q = (1/2, 1/2, 0)": [-223, -220, 91, 95, 101, 107, 108, 121, 124, 124, 131, 183, 190, 190, 203, 203, 204, 226, 230, 267, 268, 269, 271, 321, 324, 325, 328, 419, 457, 517, 519, 608, 611], "q = (0, 0, 1)": [36, 36, 46, 46, 76, 82, 96, 96, 154, 154, 158, 159, 159, 200, 201, 226, 226, 226, 227, 227, 263, 273, 273, 275, 275, 448, 449, 449, 452, 452, 452, 600, 636], "q = (1/2, 0, 1/2)": [89, 91, 94, 97, 98, 98, 99, 127, 144, 156, 157, 175, 181, 200, 206, 238, 268, 269, 270, 315, 321, 326, 338, 340, 392, 409, 428, 429, 433, 472, 473, 590, 592]}, "dispersion_cm-1": {"(ζ, 0, 0)": {"ζ = 0": [0, 0, 0, 66, 66, 91, 91, 125, 149, 154, 154, 159, 161, 169, 177, 225, 227, 229, 229, 262, 265, 268, 279, 279, 366, 418, 446, 449, 452, 452, 523, 587, 599], "ζ = 1/2*": [89, 92, 93, 97, 98, 98, 99, 127, 143, 156, 157, 175, 181, 200, 206, 238, 268, 269, 270, 315, 320, 326, 338, 340, 392, 409, 428, 429, 433, 471, 473, 590, 592], "ζ = 1": [36, 36, 46, 46, 76, 82, 96, 96, 154, 154, 158, 159, 159, 200, 201, 226, 226, 226, 227, 227, 263, 273, 273, 275, 275, 448, 449, 449, 452, 452, 452, 600, 636]}, "(ζ, ζ, 0)": {"ζ = 0": [0, 0, 0, 66, 66, 91, 91, 125, 149, 154, 154, 159, 161, 169, 177, 225, 227, 229, 229, 262, 265, 268, 279, 279, 366, 418, 446, 449, 452, 452, 523, 587, 599], "ζ = 1/4*": [52, 79, 92, 96, 101, 104, 109, 116, 130, 166, 173, 179, 181, 203, 203, 214, 226, 236, 239, 264, 291, 301, 307, 347, 350, 352, 392, 396, 441, 504, 525, 600, 606], "ζ = 1/2": [-223, -220, 91, 95, 101, 107, 108, 121, 124, 124, 131, 183, 190, 190, 203, 203, 204, 226, 230, 267, 268, 269, 271, 321, 324, 325, 328, 419, 457, 517, 519, 608, 611]}, "(0, 0, ζ)": {"ζ = 0": [0, 0, 0, 66, 66, 91, 91, 125, 154, 154, 159, 159, 161, 177, 212, 225, 225, 227, 229, 229, 262, 268, 268, 279, 279, 446, 449, 449, 452, 452, 454, 599, 636], "ζ = 1/2*": [20, 20, 41, 58, 58, 94, 94, 111, 154, 154, 158, 159, 159, 187, 209, 225, 225, 227, 228, 228, 262, 269, 269, 278, 278, 447, 449, 449, 452, 452, 453, 599, 636], "ζ = 1": [36, 36, 46, 46, 76, 82, 96, 96, 154, 154, 158, 159, 159, 200, 201, 226, 226, 226, 227, 227, 263, 273, 273, 275, 275, 448, 449, 449, 452, 452, 452, 600, 636]}}, "density_of_states": {"bin_width_cm-1": 40, "percent_of_modes": [0, 4, 18, 7, 12, 10, 9, 8, 6, 3, 7, 3, 5, 0, 3, 3], "percent_imaginary": 0.9}, "mean_frequency_cm-1": null, "zero_point_energy_meV_per_atom": null, "vibrational_entropy_J_per_K_mol_atoms": null, "isochoric_heat_capacity_J_per_K_mol_atoms": null}, "structure": {"cell": {"a": 3.962, "c": 21.65}, "sites": [["Ba", "2a", 0, 0, 0], ["Ba", "4e", 0, 0, 0.182], ["Ga", "4e", 0, 0, 0.3947], ["O", "4e", 0, 0, 0.3084], ["O", "8g", 0, 0.5, 0.0873]], "relaxed_in": "r²SCAN", "starting_structure": "a calculated one from the Open Quantum Materials Database"}, "ground_state": {"method": "r²SCAN", "program": "our DFT code", "energy_above_hull_meV_per_atom": 80, "magnetic_order": "none"}, "notes_on_the_results": {"notes": ["There are imaginary modes at 1 of the 4 wavevectors that were calculated. The lowest calculated mode is 223i cm⁻¹ at q = (1/2, 1/2, 0). It has 100% of its kinetic energy on O, and moves the atoms mostly perpendicular to c. O moves furthest. So the crystal would distort at 0 K, unless zero-point motion prevents it. Heat can make such a structure stable, which harmonic phonons can't show.", "The sums over the modes don't count as values, since they need every mode to be real. With every imaginary mode, which is 0.9% of all, taken as a real one of the same size, the sums over the zone give a mean frequency of 260 cm⁻¹, a zero-point energy of 48.4 meV per atom, and at 298 K an entropy of 25.8 and a heat capacity of 21.4 J/(K·mol of atoms). The lowest gap in the spectrum runs from 526 to 585 cm⁻¹."]}, "run_times": {"this_property": ["Our DFT code, r²SCAN single point (11 atoms, 200 k-points): 19 s on 4 vCPUs (AMD EPYC).", "Our DFT code, r²SCAN single point, 33 runs: from 10 s (11 atoms, 200 k-points) to 26 s (22 atoms, 100 k-points) on 16 vCPUs (AMD EPYC), summing to 9.4 min.", "Our DFT code, r²SCAN DFPT permittivity and Born charges with their ground state (11 atoms, 100 k-points, further k-points of its own for the field's response): 12 s on 16 vCPUs (AMD EPYC).", "phonopy, phonon spectrum and thermal properties from given force constants (11 atoms): 7 s on 4 vCPUs (Intel Xeon).", "phonopy, phonon density of states from given force constants (11 atoms): 4 s on 4 vCPUs (Intel Xeon).", "phonopy, phonon dispersion from given force constants (11 atoms): 2 s on 4 vCPUs (Intel Xeon).", "Together these used 2.6 vCPU-hours."]}}